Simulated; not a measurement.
{"material": "amorphous Ta₅₉Ba₂₃Si₁₈ oxide", "nominal_atomic_percent": {"Ba": 7.5, "O": 67.37, "Si": 5.87, "Ta": 19.25}, "how_its_cells_were_made": "The learned potential PET-MAD-S 1.6 cooled 6 melts of about 104 atoms (starting temperature 4000 to 4500 K) at 88 to 99 K/ps, with its pressure corrected to DFT's, to 45% of their starting temperature, and then to 300 K in a few ps. VASP, in r²SCAN+rVV10 without spin, then relaxed each glass's atoms and volume at 0 K. Springs kept the hot anions from pairing. So fast a quench leaves more disorder than a real glass has, and the composition may really crystallise or unmix.", "cells": 6, "density": {"method": "The volume that VASP's r²SCAN+rVV10 gave after the learned potential's quench.", "known_error": "It was 4% from the measured density (root mean square) in 45 oxide glasses and dense films.", "g_per_cm3": 6.39}, "thermal_conductivity": {"method": "Calculated by the harmonic theory of Allen and Feldman, in r²SCAN+rVV10 without spin, by our plane-wave PAW DFT code. That relaxed each cell's atoms again at its volume, to 0.003 eV/Å, and found its force constants by perturbation theory, at 500 eV and Γ. They were interpolated to 4×4×4 wavevectors, with the long-ranged forces of the Born charges. A mode's diffusivity sums its couplings to the others by the heat flux, and we gave that sum's delta function a Gaussian's standard deviation of 1 to 1.1 meV, which is four spacings of the lower half of the modes. The modes have Bose–Einstein statistics, and the structure is frozen at every temperature. Anharmonicity, the long free paths of sound waves, any electrons' heat and a film's interfaces are left out.", "known_error": "It usually reads low, and it failed its check on films. For about 55 bulk oxide glasses at room temperature, it gave a median 0.8 of the measured value, and 0.65 to 1.1 for eight in ten. About a quarter of those were measured as diffusivities, which we multiplied by our own heat capacities. For 19 oxide and nitride films the median was 0.8 too, but that range was 0.5 to 1.6, and it predicted the changes between one laboratory's films no better than assuming none. In–Zn and In–Ga–Zn oxides read 0.45 to 0.75, and no oxide of Hf or Zr could be checked. Other temperatures are nearly unchecked, and the cold values can be much lower still, as Si₃N₄'s was at 100 K.", "numerical_tests": "In tests on three to fourteen oxide cells each, other k-points, a higher cutoff or HSE06 moved the value at 300 K by under 2%. Twice the atoms moved Al₂O₃'s by 2%, and SiO₂'s by −1 ± 8%. VASP's force constants, with our own sum, agreed within 3% in two cells.", "cautions": ["Some of these results are doubtful; see the notes after them."], "at_300_k_w_per_m_k": 0.554, "its_standard_error_over_the_cells": 0.01, "by_cell_at_300_k_w_per_m_k": {"1": 0.518, "2": 0.583, "3": 0.557, "4": 0.568, "5": 0.574, "6": 0.526}, "thermal_diffusivity_at_300_k_mm2_per_s": 0.275, "by_temperature_w_per_m_k": {"100 K": 0.311, "150 K": 0.403, "200 K": 0.469, "250 K": 0.518, "300 K": 0.554, "400 K": 0.603, "500 K": 0.632, "600 K": 0.651}, "notes_on_the_results": {"cautions": ["In cell 1, some interpolated modes away from Γ are imaginary, and are left out."]}}, "minimum_thermal_conductivity": {"method": "Cahill and Pohl's formula, for comparison, with the speeds of sound from Voigt's averages of VASP's r²SCAN+rVV10 elastic constants. For those a learned potential proposed how the ions follow a strain.", "known_error": "For about 75 oxides and nitrides, the value at 300 K was a median 1.0 times the measured one, and 0.7 to 1.6 for eight in ten. Such cells' Young's moduli average about a fifth under the measured ones, so the speeds are probably a tenth low.", "longitudinal_and_transverse_speeds_km_per_s": [3.89, 2.15], "at_300_k_w_per_m_k": 0.7, "at_high_temperature_w_per_m_k": 0.75}, "thermodynamics": {"method": "Our harmonic sums over the same r²SCAN+rVV10 modes of our DFT code, at constant volume.", "known_error": "They weren't checked against measurements. They leave out anharmonicity, expansion, the glass transition and the configurational entropy.", "heat_capacity_j_per_g_k": {"100 K": 0.146, "150 K": 0.206, "200 K": 0.253, "250 K": 0.288, "300 K": 0.316, "400 K": 0.353, "500 K": 0.376, "600 K": 0.391}, "vibrational_entropy_at_300_k_j_per_k_and_mole_of_atoms": 21.2, "zero_point_energy_mev_per_atom": 73.0}, "vibrations": {"method": "Our sums over the same harmonic r²SCAN+rVV10 modes and Allen–Feldman diffusivities of our DFT code, with the cells pooled. A participation ratio is 1 where all atoms share a mode's energy equally.", "known_error": "They weren't checked against measurements. In four cells of various glasses, VASP's wavenumbers agreed within about 5 cm⁻¹ (root mean square). So small a cell describes the lowest band poorly, and overstates a localised mode's participation ratio.", "columns": ["per cent of the modes", "their mean diffusivity in mm²/s", "per cent of the conductivity at 300 K", "their mean participation ratio at Γ", "per cent of the infrared intensity at Γ, by the Born charges of every cell"], "by_wavenumber_per_cm": {"0 to 100": [13.9, 0.437, 29.9, 0.2, 1.1], "100 to 200": [17.4, 0.281, 23.4, 0.33, 3.8], "200 to 300": [15.0, 0.251, 16.7, 0.36, 10.5], "300 to 400": [12.9, 0.243, 12.5, 0.32, 12.9], "400 to 500": [10.2, 0.171, 6.0, 0.23, 9.8], "500 to 600": [7.3, 0.157, 3.3, 0.17, 14.3], "600 to 700": [6.7, 0.214, 3.4, 0.16, 16.4], "700 to 800": [4.6, 0.285, 2.5, 0.17, 10.4], "800 to 900": [4.5, 0.22, 1.4, 0.14, 9.3], "900 to 1000": [4.6, 0.138, 0.7, 0.1, 6.3], "1000 to 1100": [2.5, 0.107, 0.2, 0.07, 4.6], "1100 to 1200": [0.3, 0.04, 0.0, 0.03, 0.6]}}, "dielectric_response": {"method": "Perturbation theory in r²SCAN+rVV10 by our DFT code, on a shifted 2×2×2 mesh, with the ions' part from the harmonic modes at Γ. One soft mode can dominate that part in a cell, so these are medians over every cell.", "known_error": "These weren't themselves checked against measurements. In 356 oxide cells both constants were a median 2% above those of a method in VASP, whose static constant erred by about 25% against measured oxides. That one was 1.6 to 1.8 times too high for five of nine films with much La or Zr, and only 0.4 to 0.6 of the four highest measured constants, those of Nb₂O₅, SrTa₂O₆, LaLuO₃ and a bismuth borate.", "electronic_dielectric_constant": 3.62, "static_dielectric_constant": 14.8, "mean_born_charges_e": {"Ba": 2.84, "O": -2.22, "Si": 3.63, "Ta": 5.55}}, "run_times": ["r²SCAN+rVV10 relaxation, perturbation theory with a field and Allen–Feldman sums in our DFT code, 6 runs (102 to 104 atoms): 571 to 798 s each on 16 vCPUs (AMD EPYC)."]}